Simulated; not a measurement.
{"formula": "HgCdTe2", "space_group": "P3m1", "property": "point defect", "of": {"defect": "In on Cd's site"}, "method": {"name": "r²SCAN+rVV10 supercell at one k-point, searched from several starting structures in PBEsol, corrected for its size, and set against HSE06's band edges", "program": "VASP 6.6.1, with our DFT code for the band edges and the permittivity, and pydefect 0.10.1 for the correction", "known_error": "Twenty donors' levels were 0.15 eV from measured ones on average, but the seven deeper than 0.1 eV were 0.4 off and the worst 1.4; formation energies were 0.5 eV off for Schottky and Frenkel pairs, nearly all in halides, and a like calculation of neutral oxygen vacancies was 0.8 eV off."}, "notes": ["Charges from +1 to −1 were calculated, in a supercell of 48 atoms whose images lie 11.9 Å apart. There, at one mean-value k-point, away from Γ, VASP relaxed twelve defect structures with PBEsol, and then, with r²SCAN+rVV10, the best at each charge that the defect held. A relaxation stops, often at its first step in the second functional, once it is predicted to gain under 4 meV more in the first or 8 meV in the second, and that gain is counted. One that runs out of steps may have up to 50 meV left. The size correction (after Kumagai and Oba) uses a static permittivity of 14.0 to 14.4 by axis, from our DFT code's perturbation theory with r²SCAN. That functional gives this crystal a direct gap of only 0.24 eV, so the permittivity is a rough one, from a coarse k-mesh that avoids the points of high symmetry.", "The remaining notes are on the crystal's structure and ground state.", "With spin–orbit coupling a gap in r²SCAN+rVV10 is usually too narrow, so it needn't be nearer the real one than the gap without."], "caution": "Some of these results are doubtful; see the notes after them.", "structure": {"cell": {"a": 4.606, "c": 7.556}, "sites": [["Hg", "1a", 0, 0, 0], ["Cd", "1b", "1/3", "2/3", 0.4985], ["Te", "1a", 0, 0, 0.3747], ["Te", "1b", "1/3", "2/3", 0.8731]], "relaxed_in": "r²SCAN+rVV10", "starting_structure": "a calculated one from the Open Quantum Materials Database"}, "values": {"host_band_gap_eV": 0.61, "stable_charges": [1, 0], "transition_levels": [{"charges": "+1/0", "above_valence_band_eV": 0.61, "below_conduction_band_eV": 0.0, "kind": "shallow donor"}], "formation_energy_with_fermi_level_at_valence_band_top_eV": {"+1": -0.43, "0": 0.18}, "formation_energy_with_fermi_level_in_mid_gap_eV": -0.13, "growth_for_these_energies": {"favours_the_defect": "most", "chemical_potentials_from_elements_at_0_K_eV": {"In": -0.71, "Cd": -0.71}, "in_equilibrium_with": ["the phases into which the crystal would decompose, in its place", "elemental Hg", "solid CdTe from the Materials Project", "solid HgTe from the Materials Project", "solid Hg₅In₂Te₈ from the Materials Project"]}}, "ground_state": {"method": "r²SCAN+rVV10", "program": "our DFT code", "energy_above_hull_meV_per_atom": 9, "magnetic_order": "none"}, "notes_on_the_results": {"notes": ["Aligned by the mean electrostatic potential, HSE06's valence-band top lies 0.20 eV below r²SCAN+rVV10's, and its conduction-band bottom 0.21 eV above r²SCAN+rVV10's, whose gap is 0.20 eV with the supercell's settings. Spin–orbit coupling is left out, and may narrow that gap by up to a few tenths of an eV. Unless it is said below, a deep level stays put while those edges move, so its depth changes by that edge's shift.", "The level (+1/0) is shallow: no deeper state of its electron was found by a search that began in PBEsol, and a hydrogen-like model with a calculated band mass of 0.061 free-electron masses binds it by under 0.01 eV.", "At a charge of +1, it has 4 Te at 2.83 Å, where Cd had 4 Te at 2.82 Å.", "These energies put the crystal 9 meV per atom above its competing phases of other formulas, which is within the functional's error, so it is taken as level with them, which narrows the chemical potentials' range or fixes them.", "At a charge of −1 the extra electrons spread widely from each of the search's usual starting structures that settled in PBEsol, whose conduction band lies too low. So four distorted starting structures were relaxed again at a k-point where that band lies 0.44 eV higher. The lowest structure that kept those electrons localised was relaxed in r²SCAN+rVV10 at the usual k-point, and kept them there too.", "With the Fermi level at the valence-band top, the formation energy is 2.01 eV at a charge of −1. By these runs that charge is never stable, and in a larger cell the defect may not keep it.", "With the Fermi level less than 0.43 eV above the valence-band top its energy is below zero, so it would form until it had pushed the Fermi level back.", "With so narrow a gap in r²SCAN the bands are far from parabolic, so the band mass is rough, and so is a shallow level's depth. Only the nearest neighbours are listed, so longer bonds may be left out.", "Another form of this crystal is 5 meV per atom lower, so this one may be unstable to a distortion that this supercell can't hold.", "The remaining notes are on the crystal's structure and ground state.", "In r²SCAN+rVV10, a gap as narrow as this crystal's is often half the real one, or less."]}, "run_times": {"this_property": ["Our DFT code, r²SCAN single point, 2 runs (4 atoms): 4 s (75 k-points) and 8 s (320 k-points) on 4 vCPUs (AMD EPYC).", "Our DFT code, r²SCAN single point with band energies, 4 runs (4 atoms, 196 k-points): from 7 s (bands at 7 k-points) to 11 s (bands at 117 k-points) on 4 vCPUs (AMD EPYC), summing to 35 s.", "Our DFT code, HSE06 single point (4 atoms, 144 k-points): 26 s on 16 vCPUs (AMD EPYC).", "Our DFT code, HSE06 single point with band energies (4 atoms, 144 k-points, bands at 4 k-points): 45 s on 16 vCPUs (AMD EPYC).", "Our DFT code, r²SCAN DFPT permittivity and Born charges with their ground state (4 atoms, 75 k-points): 2.5 min on 4 vCPUs (AMD EPYC).", "Our DFT code, r²SCAN DFPT Γ-point phonons with their ground state (4 atoms, 75 k-points): 6.7 min on 4 vCPUs (AMD EPYC).", "pydefect, finite-size charge corrections, 13 runs: 2 to 3 s each on 4 vCPUs, summing to 29 s.", "Its runs, timed or not, include those on the perfect crystal, and any on an element, but not those behind its hull of competing phases."]}}